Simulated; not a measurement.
{"formula": "K2TaBr6", "space_group": "P2_1/c", "property": "relaxed structure and formation energy", "method": {"name": "r²SCAN+rVV10", "program": "dft"}, "notes": ["A learned potential took the relaxation's first steps, and DFT finished it. No distortion of lower symmetry was looked for, except any that an order of spins or orbitals brings, so the crystal may be unstable against one.", "The values with spin–orbit coupling rest on a further run, with no atom moved and the spins started along c. All the others leave it out.", "The hull is built from a list of measured and predicted phases of these elements, in the same method. Most of those were relaxed by a learned potential and then loosely by DFT, which in a few left the potential's cell as it was.", "In our tests the cohesive energies of 22 transition metals missed by 0.4 eV per atom on average, and a compound carries its elements' errors in proportion.", "A label such as Br1 counts that element's sites, in the structure's order.", "The formation energy is relative to bcc K, bcc Ta and solid Br₂.", "Without a U, the gap in r²SCAN+rVV10 of a compound with moments on an open d shell can be several times too narrow.", "The magnetic orders were compared without spin–orbit coupling, which is strong on Ta, and can change which is lowest.", "r²SCAN+rVV10 can choose the wrong magnetic order, or give one to a crystal that really has none."], "structure": {"cell": {"a": 7.334, "b": 7.514, "c": 12.554, "beta": 125.78}, "sites": [["K", "4e", 0.2659, 0.0649, 0.749], ["Ta", "2a", 0, 0, 0], ["Br", "4e", 0.1791, -0.0002, 0.2461], ["Br", "4e", 0.2301, 0.7184, 0.0323], ["Br", "4e", 0.3194, 0.1967, 0.0357]], "relaxed_in": "r²SCAN+rVV10", "before_relaxation": {"source": "a calculated one from the Open Quantum Materials Database", "space_group": "P2_1/c", "cell": {"a": 7.56, "b": 7.834, "c": 12.904, "beta": 125.3}, "sites": [["K", "4e", 0.2691, 0.0696, 0.7519], ["Ta", "2a", 0, 0, 0], ["Br", "4e", 0.166, 0.0075, 0.2397], ["Br", "4e", 0.2186, 0.7253, 0.0346], ["Br", "4e", 0.3172, 0.1863, 0.039]]}}, "values": {"formation_energy_eV_per_atom": -1.471, "energy_above_hull_meV_per_atom": 2, "cohesive_energy_eV_per_atom": 3.59, "band_gap_eV": 0.33, "gap_is_direct": false, "least_direct_gap_eV": 0.49, "density_g_per_cm3": 4.37, "volume_Å3_per_atom": 31.18, "magnetic_order": "ferromagnetic", "kind_of_order_is_decided_in_this_method": true, "net_moment_μB_per_formula_unit": 1.0, "formation_energy_with_spin_orbit_eV_per_atom": -1.47, "band_gap_with_spin_orbit_eV": 0.28, "dimensions_of_bonding": 3, "is_polar": false, "nearest_neighbours_Å": {"Ta–Br": 2.55, "K–Br": 3.29}, "neighbours": {"K": "8 Br at 3.29 to 3.53 Å [1 more Br at 4.06 Å]", "Ta": "6 Br (2 at 2.55, 2 at 2.58 and 2 at 2.59 Å) [TaBr₆ octahedron]", "Br1": "1 Ta at 2.55 Å and 2 K at 3.33 and 3.34 Å", "Br2": "1 Ta at 2.59 Å and 3 K (1 at 3.34, 1 at 3.46 and 1 at 3.47 Å)", "Br3": "1 Ta at 2.58 Å and 3 K (1 at 3.29, 1 at 3.43 and 1 at 3.53 Å)"}, "lowest_mixture_of_other_formulas": [{"formula": "KTaBr6", "space_group": "C2/c", "share_of_atoms": 0.556, "formation_energy_eV_per_atom": -1.304, "structure_is_by_analogy": true}, {"formula": "KBr", "space_group": "Fm-3m", "share_of_atoms": 0.25, "formation_energy_eV_per_atom": -1.979, "structure_is_from": "the Materials Project"}, {"formula": "K2Ta3Br9", "space_group": "C2/m", "share_of_atoms": 0.194, "formation_energy_eV_per_atom": -1.308, "structure_is_by_analogy": true}], "energy_above_that_mixture_meV_per_atom": 2}, "notes_on_the_results": {"notes": ["Another structure of this formula, one built by analogy in space group I4/mmm, lies 13 meV per atom above the crystal.", "The band gap is indirect, from the zone-boundary point k = (0.5, 0.5, −1) to Γ. Both edges of the gap belong to the majority spin. The least direct gap within one spin lies at a point near k = (0.27, 0.28, −0.39). Here k is in the reciprocal axes of the conventional cell."], "on_the_method": {"known_error": "On compounds with a large volume per atom in our tests, it missed measured formation enthalpies by 0.06 eV per atom and volumes by 1.7% on average. Its competing phases and elements may have used any of our builds. Put on one zero, their energies agreed within 0.13 meV per atom in nine of ten, but about one magnetic run in fifty ended in another state."}}, "run_times": {"relaxation_and_ground_state": ["The learned potential PET-MAD, first guess at the structure, which DFT may not use (18 atoms): 12 s on 4 vCPUs (Intel Xeon).", "r²SCAN+rVV10 single point, 17 runs (spin-polarised): from 10 s (18 atoms, 24 k-points, light settings) to 5.6 min (72 atoms, 32 k-points) on 16 vCPUs, summing to 14 min.", "r²SCAN+rVV10 single point (18 atoms, 24 k-points, light settings): 11 s on 4 vCPUs (Intel Xeon).", "r²SCAN+rVV10 relaxation (18 atoms, 36 k-points, spin-polarised, 7 steps): 43 s on 16 vCPUs (AMD EPYC).", "r²SCAN+rVV10 single point with band energies, 4 runs (18 atoms, spin-polarised): from 21 s (24 k-points, bands at 17 k-points) to 99 s (128 k-points, bands at 41 k-points) on 16 vCPUs, summing to 4.0 min.", "r²SCAN+rVV10+SOC single point with band energies (18 atoms, 24 k-points, bands at 17 k-points): 59 s on 16 vCPUs (AMD EPYC).", "Together these used 5.3 vCPU-hours."]}}